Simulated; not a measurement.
{"formula": "CaBi2S4", "space_group": "Cmcm", "property": "refractive index and optical absorption", "method": {"name": "r²SCAN with spin–orbit coupling, by independent particles, with the shift that would give HSE06's gap without the coupling, and without excitons, local fields or phonons", "program": "dft", "known_error": "In our tests it missed 15 measured gaps of compounds of Tl, Pb or Bi by 0.4 eV on average, mostly too low, and eight refractive indices were 4% too high."}, "notes": ["Each transition is smeared by 0.1 eV, which limits how well an onset is placed.", "The remaining notes are on the crystal's structure and ground state.", "Without spin–orbit coupling, the gap in r²SCAN+rVV10 of a compound of Pb, Bi or Po can be far wider than the real one, as it is in PbTe and Bi₂Te₃.", "With spin–orbit coupling a gap in r²SCAN+rVV10 is usually too narrow, so it needn't be nearer the real one than the gap without."], "values": {"refractive_index_at_long_wavelengths": 3.52, "electronic_permittivity": 12.4, "refractive_index_at_589_nm": 4.26, "refractive_index_at_589_nm_by_polarisation": {"along a": 4.35, "along b": 4.4, "along c": 4.04}, "birefringence_at_long_wavelengths": 0.31, "birefringence_at_589_nm": 0.359, "abbe_number": null, "onset_of_direct_absorption_at_1_per_μm_eV": 0.98, "onset_above_band_gap_eV": 0.15, "onset_of_direct_absorption_at_10_per_μm_eV": 1.78, "direct_absorption_at_589_nm_per_μm": 20, "efficiency_of_an_ideal_solar_cell_0.5_μm_thick_by_direct_absorption_percent": 23.7}, "structure": {"cell": {"a": 3.94, "b": 13.119, "c": 13.495}, "sites": [["Ca", "4c", 0, 0.1151, 0.25], ["Bi", "8f", 0, 0.366, 0.0739], ["S", "4a", 0, 0, 0], ["S", "4c", 0, 0.4659, 0.25], ["S", "8f", 0, 0.2766, 0.6217]], "relaxed_in": "r²SCAN+rVV10", "starting_structure": "a calculated one from the Alexandria database"}, "ground_state": {"method": "r²SCAN+rVV10", "program": "dft", "energy_above_hull_meV_per_atom": 49, "magnetic_order": "none"}, "notes_on_the_results": {"notes": ["Every transition is moved up by 0.26 eV, which without the coupling would make the least direct gap 1.73 eV, as in HSE06. The coupling narrows r²SCAN's least direct gap by 0.89 eV, to 0.58 eV, which the shift makes 0.84 eV. It narrows r²SCAN's band gap by 0.88 eV, and the same change turns the 1.70 eV in HSE06 into 0.82 eV.", "The polarisations' onsets lie close together: their spread, from where one reaches 1 per μm to where all do, is 0.06 eV.", "Up to 8 eV, the mean ε₂, smoothed by 0.1 eV, has a peak of 17 at 3.4 eV.", "Light of 589 nm lies above the direct gap, so the index there is the real part of a complex one, which we haven't tested and which can change fast with the wavelength. The mean index doesn't rise from 656 nm to 486, where it is 4.24 and 4.02, so it has no Abbe number.", "Sunlight (AM1.5G) offers 53.2 mA/cm² above the band gap of 0.82 eV, of which a film 500 nm thick on a mirror, with no reflection at its front, absorbs 48.1. With only the radiative loss of a perfect absorber with that gap, a film's efficiency would be 23.7%.", "Without the coupling, by the same functional and shift, absorption would reach 1 per μm at 1.88 eV, which is 0.18 eV above its band gap of 1.70 eV; the spread between polarisations would be 0.25 eV; at 589 nm the absorption would be 2.9 per μm and the index 3.92; a film's efficiency would be 23.3%."]}, "run_times": {"this_property": ["r²SCAN single point, 2 runs (14 atoms): 10 s (24 k-points) and 21 s (180 k-points) on 4 vCPUs (AMD EPYC).", "r²SCAN single point with band energies (14 atoms, 24 k-points, bands at 83 k-points): 13 s on 16 vCPUs (AMD EPYC).", "r²SCAN single point with band energies, 3 runs (14 atoms, 24 k-points): from 12 s (bands at 14 k-points) to 14 s (bands at 19 k-points) on 4 vCPUs (AMD EPYC), summing to 39 s.", "HSE06 single point with band energies (14 atoms, 40 k-points, bands at 7 k-points): 20 s on 16 vCPUs (AMD EPYC).", "r²SCAN+SOC single point with band energies (14 atoms, 24 k-points, with a search for the band edges over many further k-points): 16 s on 16 vCPUs (AMD EPYC).", "r²SCAN+SOC single point with independent-particle optics (14 atoms, 96 k-points, 2,592-point k-mesh for the optics, 276 bands): 15 min on 16 vCPUs (AMD EPYC).", "r²SCAN single point with independent-particle optics (14 atoms, 96 k-points, 2,592-point k-mesh for the optics, 138 bands): 79 s on 16 vCPUs (AMD EPYC).", "r²SCAN single point with independent-particle optics (14 atoms, 80 k-points, 40-point k-mesh for the optics, 138 bands, k·p interpolation between the k-points): 82 s on 4 vCPUs (AMD EPYC).", "Together these used 4.7 vCPU-hours."]}}